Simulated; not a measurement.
{"formula": "CoMn2Br6", "space_group": "C2/m", "property": "Bader charges", "method": {"name": "r²SCAN+U+rVV10 (U = 2.3 eV on Co and 1.7 eV on Mn), with Bader's analysis of the density", "program": "our DFT code", "known_error": "In our tests on over 100 crystals, our DFT code's and VASP's mean charges of an element differed by 0.01 e in the median, and by about 0.3 e at most, in perchlorates, where our DFT code's match a calculation with all the electrons."}, "notes": ["A Bader charge is not an oxidation state: in a salt it's usually smaller, and in an alloy it also counts how the atoms share the space.", "Our own script averages the atoms' charges, and gives any maximum of the density on a bond between two like atoms of a non-metal or metalloid to those atoms.", "The remaining notes are on the crystal's structure and ground state.", "In our tests on five chlorides and bromides, the gap in r²SCAN with a U was up to 1.5 eV too narrow.", "r²SCAN+U+rVV10 can choose the wrong magnetic order, or give one to a crystal that really has none."], "caution": "The crystal's structure or ground state is in some doubt; see the notes after the results.", "structure": {"cell": {"a": 6.731, "b": 11.372, "c": 6.567, "beta": 110.21}, "sites": [["Co", "2a", 0, 0, 0], ["Mn", "4h", 0, 0.1679, 0.5], ["Br", "4i", 0.235, 0, 0.7685], ["Br", "8j", 0.2379, 0.1635, 0.2573]], "relaxed_in": "r²SCAN+U+rVV10 (U = 2.3 eV on Co and 1.7 eV on Mn)", "starting_structure": "a calculated one from the Alexandria database"}, "values": {"mean_charges_e": {"Co": 1.15, "Mn": 1.36, "Br": -0.64}, "mean_basin_volumes_Å3": {"Co": 11.7, "Mn": 12.1, "Br": 33.3}}, "ground_state": {"method": "r²SCAN+U+rVV10", "program": "our DFT code", "energy_above_hull_meV_per_atom": 60, "magnetic_order": "antiferromagnetic"}, "notes_on_the_results": {"notes": ["The remaining notes are on the crystal's structure and ground state.", "The crystal's relaxation moved far from the starting structure.", "The crystal's relaxation began in space group C2/c with 18 atoms in the primitive cell, and ended within 0.03 Å of the higher symmetry of space group C2/m."]}, "run_times": {"this_property": ["Our DFT code, r²SCAN+U+rVV10 single point with Bader charges (36 atoms, 48 k-points, spin-polarised): 2.1 min on 16 vCPUs (Intel Xeon)."]}}